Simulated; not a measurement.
{"material": "amorphous Ni₆₃Ti₂₁P₁₆", "nominal_atomic_percent": {"Ni": 63.0, "P": 16.0, "Ti": 21.0}, "how_its_cells_were_made": "The learned potential PET-MAD-S 1.6 cooled 6 melts of about 100 atoms (starting temperature 1600 to 1800 K) at 18 to 20 K/ps, with its pressure corrected to DFT's, to 45% of their starting temperature, and then to 300 K in a few ps. VASP, in r²SCAN at one k-point, without spin, then relaxed each glass's atoms and volume at 0 K. So fast a quench leaves more disorder than a real glass has, and the composition may really crystallise or unmix.", "cell": "Number 1 of 6. One cell's values scatter about the glass's.", "atoms_in_the_cell": {"Ni": 63, "P": 16, "Ti": 21}, "structure": {"method": "A learned potential's quench, relaxed in r²SCAN by VASP.", "cubic_cell_side_angstrom": 10.573, "positions_angstrom": {"Ni": [[4.19, 4.47, 6.7], [6.83, 2.79, 4.17], [5.64, 8.85, 5.17], [7.09, 8.51, 9.03], [8.91, 6.97, 2.8], [4.96, 10.3, 3.43], [8.79, 2.17, 5.98], [10.32, 0.11, 7.69], [4.16, 6.64, 5.23], [8.92, 6.79, 6.95], [4.43, 4.58, 9.21], [3.43, 10.37, 1.68], [1.06, 9.96, 2.02], [5.4, 6.2, 0.88], [0.74, 9.37, 4.46], [0.03, 8.62, 6.57], [8.22, 4.46, 6.15], [7.95, 4.76, 3.58], [8.18, 10.26, 0.64], [8.88, 6.26, 0.09], [3.27, 5.0, 1.25], [10.54, 10.29, 10.18], [5.52, 4.49, 2.7], [5.8, 10.19, 1.1], [2.75, 3.19, 10.14], [5.9, 2.48, 8.89], [2.09, 10.21, 6.45], [3.31, 6.47, 7.81], [1.51, 3.37, 4.24], [0.73, 6.4, 7.61], [7.59, 1.04, 2.58], [9.58, 8.22, 8.83], [6.79, 1.71, 0.38], [1.91, 5.96, 3.2], [4.02, 8.71, 6.99], [2.08, 5.45, 5.66], [6.02, 4.93, 5.14], [3.11, 2.38, 2.34], [4.71, 8.33, 2.0], [1.66, 5.32, 9.83], [9.89, 8.39, 0.94], [9.57, 3.91, 0.8], [7.39, 0.95, 7.5], [6.22, 0.1, 9.37], [10.32, 2.6, 7.82], [2.56, 0.55, 4.0], [4.38, 0.53, 7.72], [1.48, 1.45, 0.61], [9.42, 10.52, 5.41], [4.65, 1.84, 4.44], [5.56, 6.68, 9.03], [8.26, 8.43, 4.79], [5.01, 3.4, 0.64], [8.16, 9.26, 6.97], [3.05, 2.15, 6.18], [0.28, 6.07, 1.4], [7.5, 3.3, 1.81], [6.97, 9.19, 2.93], [9.81, 1.37, 1.58], [10.3, 4.88, 3.46], [6.41, 4.75, 7.73], [5.43, 1.85, 2.3], [10.55, 4.19, 5.92]], "P": [[4.0, 6.38, 2.81], [6.01, 9.59, 7.4], [8.18, 6.3, 4.99], [0.34, 6.99, 9.95], [7.46, 5.57, 1.64], [3.83, 2.65, 8.21], [3.61, 6.46, 9.98], [4.09, 0.03, 5.52], [0.55, 7.87, 2.79], [0.58, 3.2, 9.85], [7.72, 6.48, 8.79], [2.21, 10.03, 10.49], [2.2, 7.65, 6.24], [7.95, 3.1, 7.9], [8.61, 10.17, 9.04], [0.98, 1.52, 2.94]], "Ti": [[7.0, 4.37, 10.1], [2.31, 7.7, 1.02], [9.66, 4.91, 8.6], [3.09, 8.6, 4.01], [6.27, 6.94, 3.54], [9.31, 2.58, 3.67], [0.65, 1.55, 5.69], [6.25, 7.0, 6.65], [7.2, 7.99, 0.81], [4.24, 1.26, 10.52], [1.82, 4.04, 7.58], [3.79, 4.16, 4.26], [5.84, 2.69, 6.35], [1.65, 8.67, 8.54], [4.52, 8.88, 9.83], [0.09, 6.83, 4.99], [9.31, 9.85, 2.99], [1.76, 1.14, 8.58], [8.91, 1.9, 9.86], [1.23, 3.84, 1.74], [7.11, 0.33, 4.93]]}}, "density": {"method": "The volume that VASP's r²SCAN gave after the learned potential's quench.", "known_error": "Against 31 measured amorphous metals it was 3% high on average, and its root-mean-square error in a change was 9%.", "g_per_cm3": 7.3}, "resistivity": {"method": "Calculated by the Kubo–Greenwood formula, in r²SCAN without spin, by our plane-wave PAW DFT code, at 500 eV on a shifted 3×3×3 mesh. The formula's delta function is broadened to a half-width of 0.1 eV at 1/e of its height. The conductivity is averaged over the axes. The structure is VASP's relaxed one, with no thermal motion, so the temperature enters only by the Fermi function. Spin–orbit coupling, localisation beyond the cell, and a real sample's impurities, voids and surfaces are left out.", "known_error": "It narrowly missed our bar on 93 measured amorphous metals with under 40% of Mn, Fe and Co. It was about 10% low on average, and the root-mean-square error of the logarithm was 26% (32% among films), against 53% for one constant. By a split made afterwards, the 71 that are based on transition metals give 21% against 28%, with 83% of clearly different pairs in the right order, where our bar is 85%. All ten that measure over 300 µΩ cm came out at 0.4 to 0.7 of that. Only one of the 93 held nitrogen, and none was a boride or phosphide of an early transition metal.", "at_300_k_microohm_cm": 179.0, "at_other_broadenings_microohm_cm": {"0.05 eV": 176.0, "0.2 eV": 179.0, "0.4 eV": 174.0}, "notes_on_the_results": {"cautions": ["Among the checked alloys that were calculated at 100 to 200 µΩ cm, one constant did as well as this method (22%), so a small difference from another such alloy may not be real."]}}, "density_of_states": {"method": "Our sums over the same levels, in r²SCAN without spin, by our plane-wave PAW DFT code, each broadened by exp(−x²/s²) with s = 0.15 eV, and counting both spins.", "known_error": "It wasn't checked against measurements. A measured Sommerfeld coefficient is larger than the bare one, by the electrons' coupling to vibrations and spins.", "at_the_fermi_level_per_ev_and_atom": 0.68}, "run_times": ["r²SCAN ground state and Kubo–Greenwood sums in our DFT code (100 atoms): 207 s on 16 vCPUs (AMD EPYC)."]}